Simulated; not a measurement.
{"step": "cyclo[CH(SiCl3)CHCHCHCH]* → (Cp)* + SiCl3*", "abbreviations": {"Cp": "cyclopentadienyl, C5H5"}, "face": "hexagonal MoSi₂(10-11)", "about": "Part of a network of reactions for the thermal atomic layer deposition of MoSi2 on itself. The slab was cut from the crystal at rev-vdW-DF2's lattice (a = 4.612, c = 6.600 Å), and is 6.8 Å thick, with its lowest 45% of atoms held and Si outermost. In rev-vdW-DF2 it had the lowest surface energy, by only 0.7%, of 24 endings of 6 low-index faces that aren't polar, each in its smallest cell, at chemical potentials midway between those of the film's equilibria with its two neighbouring solids. In rev-vdW-DF2's tests of this slab with Cl, CO and an adatom, a finer k-mesh than the energies' moved an energy of adsorption by up to 0.02 eV (1.5%), a wider cell (where the site was the same) by 0.02 eV (1.3%), and more held layers by 0.03 eV (2.0%), where the percentages are of those energies' mean size. The solid MoSi2 of a cycle's reactions is the usual form, against which this one's static energy is +0.028 eV an atom in rev-vdW-DF2. The film is taken to be this form of the crystal, though it may grow in another, or be amorphous.", "method": "Plane-wave PAW DFT in our DFT code. rev-vdW-DF2 made the structures and vibrations, from starts that learned potentials proposed, and r²SCAN+rVV10, optB88-vdW and RPBE are single points on those structures. optB88-vdW is close kin to rev-vdW-DF2, so their agreement shows little, and RPBE has no dispersion, so it binds large fragments too weakly. A star marks what is adsorbed. Each fragment is alone in its cell on a clean face, where a film that grows is crowded and rough. Energies are electronic, with no zero-point energy unless they say so. The slab is Mo18Si42, with its lowest 27 atoms held, in a cell of 1.07 nm² by 25 Å, with a dipole correction. Its k-mesh is 2×2 shifted for structures and 3×3 for energies, which are extrapolated from a Gaussian smearing of 0.2 eV. Each energy had a search for lower electronic states. rev-vdW-DF2's also tested for a magnet, and the other methods have spin only where it found one. Wavenumbers are with the slab held still, so by the reduced mass the stretch of a bond to one of its atoms is too low, by up to about half where that atom is much the lighter. Reactants and products are each at their lowest found, and apart, from runs that aren't among those timed here. For a metal complex that any cycle doses, a whole silane, H2, O2, O3 and N2O, that is only among the forms in which it lands from the gas. Free molecules and solids were relaxed in rev-vdW-DF2 too, in cells and meshes of their own, and each method has one cutoff for them and the slab. Atoms count as bonded within 1.22 times the sum of their covalent radii plus 0.1 Å, and hollows of different stacking aren't told apart.", "search": "The learned potential PET-MAD began 18 scans and 40 guesses with the bonds half made, and refined the lowest, which it also tried at 24 other places. Another learned potential climbed from 32 copies of the lowest tops. DFT tried 3 of the lowest paths, and a lower one may exist. Moves between sites and conformers are taken to be faster than the step. One calculator jumped between all these structures, which is the likely cause of any warning on its trajectory's energy.", "known_errors": ["Against 15 barriers of small molecules on Ru, Rh, Ir and NiAl, derived from measurements (three are those of functionals that match molecular beams, one of them RPBE), the mean absolute error was 0.41 eV (46% of the mean size) in rev-vdW-DF2, 0.50 (55%) in r²SCAN+rVV10, 0.35 (39%) in optB88-vdW and 0.16 (18%) in RPBE. On average rev-vdW-DF2 put the 7 from the gas 0.56 eV (77%) too low, the 5 splittings on the surface 0.29 eV (31%) too low and the 3 recombinations 0.28 eV (22%) too high. In rev-vdW-DF2, 29 differences between them of over 0.2 eV (0.87 on average) were 58% off, and 86% had the right sign. So rev-vdW-DF2 missed our pass mark (0.2 eV and 25%, with differences under 50% off and 85% right in sign). RPBE met it. Trends between faces are barely tested. No measured case had a halogen, a precursor or a large ligand, or was on Mo or a silicide.", "A random 162 steps were searched again on PET-MAD alone, about three times as hard and from another seed. In rev-vdW-DF2 its top was over 0.1 eV lower (about 14% of a typical barrier) in 24, and that much higher in 11. Only 10 of the lower ones were converged saddles that lead to the products, and those were at most 0.5 eV lower.", "As a test of the program alone, VASP made r²SCAN+rVV10 single points on the same structures for 1099 steps of smaller fragments without spin. Its barriers differed from our DFT code's by a mean 0.004 eV (0.6% of their mean size), and by at most 0.03."], "outcome": "The top is a saddle that was converged on DFT's forces, with a negative curvature along its mode. DFT relaxations from its two sides gave the structures before and after it. Those could stop at 0.05 eV/Å, so either may be a shelf and no true minimum.", "top_above_the_reactants_eV": {"rev-vdW-DF2": 1.85, "r²SCAN+rVV10": 2.24, "optB88-vdW": 1.82, "RPBE": 2.14, "range": "0.42 eV, 21% of their mean size (0.42 eV without RPBE)"}, "top_above_the_free_molecule_eV": {"rev-vdW-DF2": 0.47, "r²SCAN+rVV10": 0.68, "optB88-vdW": 0.38, "RPBE": 1.91, "range": "1.53 eV, 178% of their mean size (0.30 eV without RPBE)", "signs": "agree"}, "reaction_energy_eV": {"rev-vdW-DF2": 0.25, "r²SCAN+rVV10": 0.35, "optB88-vdW": 0.28, "RPBE": 0.46, "range": "0.21 eV, 63% of their mean size (0.10 eV without RPBE)", "signs": "agree"}, "rates": {"about": "By transition-state theory, at kT/h over the highest in free energy of the top and the two sides, with no tunnelling, diffusion or count of equivalent paths. Where two fragments meet, a constant is per site, and is to be multiplied by both coverages. The adsorbate's atoms vibrate harmonically on a rigid slab, with imaginary modes and those under 50 cm⁻¹ raised to that, which understates the entropy of what is loosely bound.", "°C": [200, 300, 400], "forward": {"rev-vdW-DF2_zero_point_change_to_the_top_eV": -0.07, "rev-vdW-DF2_prefactor_over_the_top_at_300_°C_per_s": "4.1e+13", "log10_rate_constant_per_s": {"rev-vdW-DF2": [-5.4, -2.0, 0.4], "r²SCAN+rVV10": [-9.6, -5.4, -2.5], "optB88-vdW": [-5.1, -1.8, 0.6], "RPBE": [-8.5, -4.5, -1.8], "range": [4.5, 3.6, 3.1], "range_without_RPBE": [4.5, 3.6, 3.1]}}, "backward": {"rev-vdW-DF2_zero_point_change_to_the_top_eV": -0.04, "rev-vdW-DF2_prefactor_over_the_top_at_300_°C_per_s": "4.9e+12", "log10_rate_constant_per_s": {"rev-vdW-DF2": [-4.0, -1.0, 1.0], "r²SCAN+rVV10": [-7.0, -3.6, -1.1], "optB88-vdW": [-3.4, -0.5, 1.4], "RPBE": [-4.9, -1.8, 0.4], "range": [3.6, 3.1, 2.5], "range_without_RPBE": [3.6, 3.1, 2.5]}}, "from_the_gas": {"about": "Of an ideal gas that is trapped at every collision, and then either leaves or takes this step, on 15 sites a nm².", "collisions_per_site_and_s_at_10_Pa": [5700.0, 5200.0, 4800.0], "log10_chance_per_collision": {"rev-vdW-DF2": [-10.1, -9.1, -8.4], "r²SCAN+rVV10": [-12.4, -11.0, -10.0], "optB88-vdW": [-9.2, -8.3, -7.7], "RPBE": [-25.6, -21.9, -19.3], "range": [16.4, 13.6, 11.6], "range_without_RPBE": [3.2, 2.7, 2.3]}}}, "in_rev-vdW-DF2": {"apart": {"cyclo[CH(SiCl3)CHCHCHCH]*": "C to 1 Si (×2)", "(Cp)*": "C to 1 Si (×2)", "SiCl3*": "Si to 1 Si"}, "along_the_path": {"before": {"eV_against_the_top_on_the_structures_mesh": -1.84, "parting_Si2–C5_Å": 1.86, "bonded": "C to 1 Si (×2)"}, "top": {"eV_against_the_top_on_the_structures_mesh": 0.0, "parting_Si2–C5_Å": 2.8, "bonded": "Cl to 1 Si; C to 1 Si (×2)"}, "after": {"eV_against_the_top_on_the_structures_mesh": -0.41, "parting_Si2–C5_Å": 4.09, "bonded": "Cl to 1 Si; C to 1 Si (×2)"}}, "at_the_top": {"bonds_to_the_slab_Å": {"Cl4–Si(s)": [2.54], "C11–Si(s)": [2.01], "C13–Si(s)": [1.97]}, "own_bonds_Å": {"Cl1–Si2": 2.15, "Si2–Cl3": 2.11, "Si2–Cl4": 2.36, "C5–C7": 1.41, "C7–C9": 1.38, "C9–C11": 1.46, "C5–C13": 1.48, "C11–C13": 1.54}, "bader_charge_e": -1.34, "bader_charges_e": {"Cl1": -0.74, "Si2": 1.57, "Cl3": -0.72, "Cl4": -0.65, "C5": -0.06, "C7": -0.01, "C9": -0.03, "C11": -0.51, "C13": -0.53}, "work_function_eV": {"clean": 5.07, "with_it": 5.18}, "largest_move_of_a_slab_atom_Å": 0.25, "wavenumbers_cm-1": "110i 23 39 52 63 67 89 99 130 147 161 184 192 232 272 362 404 457 573 633 749 776 786 830 880 914 932 954 1002 1040 1070 1094 1154 1221 1298 1385 1452 2974 2994 3069 3100 3127", "structure_Å": "Cl1 0.00 0.00 2.87; Si2 0.91 1.76 3.70; Cl3 2.29 0.97 5.08; Cl4 2.43 2.16 1.94; C5 -0.72 3.48 2.20; H6 -0.50 2.46 1.86; C7 -2.01 3.87 2.61; H8 -2.79 3.18 2.94; C9 -2.16 5.23 2.43; H10 -3.08 5.79 2.62; C11 -0.96 5.82 1.83; H12 -0.61 6.76 2.28; C13 0.05 4.66 1.77; H14 0.97 4.86 2.34; Si(s) 1.83 1.77 -0.50; Si(s) -1.35 6.33 -0.07; Si(s) 0.69 4.31 -0.06"}}, "notes": ["cyclo[CH(SiCl3)CHCHCHCH]* is taken as it lands from the gas, with no full bond from its Si to the slab. A form with one may be much lower, and may be the one in which it lands on another face."], "run_times": ["a search for a fragment's poses with the learned potential PET-MAD (74 atoms): 422 s on 16 vCPUs (AMD EPYC).", "a search for a step's saddles with the learned potential PET-MAD (74 atoms): 1,385 s on 16 vCPUs (AMD EPYC).", "rev-vdW-DF2 search for a saddle and its ends in our DFT code, with the learned potential PET-MAD choosing the steps (74 atoms): 670 s on 16 vCPUs (AMD EPYC).", "rev-vdW-DF2 relaxation of a slab in our DFT code (60 atoms): 35 s on 16 vCPUs (Intel Xeon).", "rev-vdW-DF2 single point on a slab in our DFT code, with a search for lower electronic states, 3 runs (60 to 74 atoms): 21 to 363 s each on 16 vCPUs (AMD EPYC, Intel Xeon).", "r²SCAN+rVV10 single point on a slab in our DFT code, with a search for lower electronic states, 2 runs (60 to 74 atoms): 85 to 94 s each on 16 vCPUs (AMD EPYC, Intel Xeon).", "optB88-vdW single point on a slab in our DFT code, with a search for lower electronic states, 2 runs (60 to 74 atoms): 38 to 78 s each on 16 vCPUs (Intel Xeon).", "RPBE single point on a slab in our DFT code, with a search for lower electronic states, 2 runs (60 to 74 atoms): 33 s each on 16 vCPUs (AMD EPYC, Intel Xeon).", "searches for saddles and their ends with a learned potential, and not DFT (74 atoms): 35 s on one shared H100.", "rev-vdW-DF2 force constants of an adsorbate by finite differences in our DFT code, 3 runs (74 atoms): 296 to 550 s each on 16 vCPUs (Intel Xeon)."]}